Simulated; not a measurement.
{"formula": "SnGeO3", "space_group": "P2_1/c", "property": "refractive index and optical absorption", "method": {"name": "r²SCAN+rVV10 by independent particles, moved to HSE06's gap, without excitons, local fields, phonons or spin–orbit coupling", "program": "dft", "known_error": "In our tests on 54 crystals with direct gaps over 1.2 eV, it missed the refractive index measured below the gap by 3% on average, while Abbe numbers were about a quarter too high, and absorption near the edge was often only half the measured."}, "notes": ["Local fields would lower the index and the absorption most for light polarised perpendicular to its layers. In our tests on four layered semiconductors, that index less the one within the layers was 0.2 to 0.6 too high, so a large birefringence may be half the real one, and a small one many times too small or of the wrong sign.", "The onsets share the error of HSE06's gap. In our tests on 31 oxides and halides of Zn, Cd, Ga, In, Ge, Sn or Sb, HSE06's gap was nearly always narrower than the measured one, by 0.55 eV on average.", "Coordinates of k are in the reciprocal axes of the conventional cell.", "The remaining notes are on the crystal's structure and ground state.", "The gap in r²SCAN+rVV10 is typically 20 to 30% too narrow, by our tests."], "caution": "The crystal's structure or ground state is in some doubt; see the notes after the results.", "values": {"refractive_index_at_long_wavelengths": 1.9, "electronic_permittivity": 3.62, "refractive_index_at_589_nm": 1.97, "refractive_index_at_589_nm_by_polarisation": {"nearly perpendicular to the bc plane": 1.95, "along b": 1.96, "at 7° from c": 1.99}, "birefringence_at_long_wavelengths": 0.043, "birefringence_at_589_nm": 0.042, "abbe_number": 18, "onset_of_direct_absorption_at_1_per_μm_eV": 3.47, "onset_above_band_gap_eV": 0.61, "onset_of_direct_absorption_at_10_per_μm_eV": 4.5, "direct_absorption_at_589_nm_per_μm": 0, "efficiency_of_an_ideal_solar_cell_0.5_μm_thick_by_direct_absorption_percent": 1.6}, "structure": {"cell": {"a": 6.874, "b": 9.084, "c": 5.8, "beta": 104.42}, "sites": [["Sn", "4e", 0.1307, 0.0793, 0.2857], ["Ge", "4e", 0.2852, 0.7367, 0.5172], ["O", "4e", 0.1024, 0.6236, 0.9642], ["O", "4e", 0.1573, 0.5687, 0.4745], ["O", "4e", 0.435, 0.7427, 0.8121]], "relaxed_in": "r²SCAN+rVV10", "starting_structure": "a calculated one from the Alexandria database"}, "ground_state": {"method": "r²SCAN+rVV10", "program": "dft", "energy_above_hull_meV_per_atom": 128, "magnetic_order": "none"}, "notes_on_the_results": {"notes": ["Every transition is moved up by 0.67 eV, which makes the least direct gap 2.97 eV, as in HSE06. The band gap in HSE06 is 2.86 eV, and without phonons nothing is absorbed between the two.", "The transition across r²SCAN+rVV10's least direct gap, at the zone-boundary point k = (0.5, 0, 0), is forbidden or nearly so: its Kane energy 2|p|²/m is under 0.01 eV. The first transition at that point whose mean Kane energy is 1 eV or more lies 0.82 eV higher.", "Direct absorption that is under 1 per μm, but can still matter in a thick piece, begins at the least direct gap of 2.97 eV.", "Some polarisation reaches 1 per μm at 3.33 eV, and at 3.87 eV all of them do, a spread of 0.54 eV. The first polarisation lies perpendicular to the bc plane and the last at 4° from c, 87° apart.", "Up to 10 eV, the mean ε₂, smoothed, has peaks of 4.6 at 5.3 eV, 3.3 at 6.0 eV, 3.0 at 7.1 eV and 3.2 at 8.2 eV.", "Sunlight (AM1.5G) offers 2.7 mA/cm² above the band gap of 2.86 eV, of which a film 500 nm thick on a mirror, with no reflection at its front, absorbs 0.7 by direct transitions. With only the radiative loss of a perfect absorber with that gap, a film's efficiency would be 1.6%.", "The remaining notes are on the crystal's structure and ground state.", "Another structure of this formula, one from OQMD in space group R-3, lies 106 meV per atom below the crystal."]}, "run_times": {"this_property": ["HSE06 single point with band energies (20 atoms, 36 k-points, bands at 3 k-points): 49 s on 16 vCPUs (AMD EPYC).", "r²SCAN+rVV10 single point with independent-particle optics (20 atoms, 48 k-points, 70 empty bands): 21 min on 4 vCPUs (AMD EPYC).", "r²SCAN+rVV10 single point with independent-particle optics (20 atoms, 48 k-points, 1 k-point for the optics, 31 empty bands): 20 s on 16 vCPUs (AMD EPYC).", "Together these used 1.7 vCPU-hours."]}}